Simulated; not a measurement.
{"formula": "MnNbO4", "space_group": "P2/c", "property": "band gap and magnetic moments under pressure", "method": {"name": "r²SCAN+U (U = 1.7 eV on Mn), from cells of slightly less and more volume with the shape and atoms relaxed, at 0 K", "program": "dft", "known_error": "In our tests of r²SCAN on nine mostly stiff crystals without moments, the gap's dE/d ln V was on average 1.0 eV from the measured one and its dE/dP 7 meV per GPa, though a soft crystal's error per GPa can be many times that, and those tests say nothing of a magnet's slopes."}, "notes": ["The remaining notes are on the crystal's structure and ground state.", "In our tests on oxides, the gap in r²SCAN with a U missed measured ones by 0.5 eV on average, and was about as often too wide as too narrow.", "r²SCAN+U can choose the wrong magnetic order, or give one to a crystal that really has none."], "caution": "Some of these results are doubtful; see the notes after them.", "values": {"gap_slope_with_pressure_meV_per_GPa": -10.3, "gap_slope_with_log_volume_eV": 1.89, "least_direct_gap_slope_with_log_volume_eV": 1.89, "log_moment_slope_with_log_volume": 0.31, "hydrostatic_bulk_modulus_GPa": 184}, "structure": {"cell": {"a": 4.665, "b": 5.686, "c": 4.963, "beta": 91.63}, "sites": [["Mn", "2e", 0, 0.1595, 0.25], ["Nb", "2f", 0.5, 0.6724, 0.25], ["O", "4g", 0.2268, 0.1242, 0.5698], ["O", "4g", 0.278, 0.3861, 0.0721]], "relaxed_in": "r²SCAN+U (U = 1.7 eV on Mn)", "starting_structure": "a calculated one from the Alexandria database"}, "ground_state": {"method": "r²SCAN+U", "program": "dft", "energy_above_hull_meV_per_atom": 17, "band_gap_eV": 0.8, "magnetic_order": "antiferromagnetic"}, "notes_on_the_results": {"notes": ["With 2% less and more volume (steps of 0.02 in ln V), and the shape and atoms relaxed, in the same magnetic order, the pressure changes by +3.85 and −3.50 GPa, which is a bulk modulus of 184 GPa. Each 1% of volume changes a by 0.36%, b by 0.39% and c by 0.25%, and the angles too.", "The r²SCAN+U gap changes by −41 meV when squeezed and by +35 meV when stretched, so dE/d ln V is 1.89 eV and dE/dP is −10.3 meV per GPa.", "The gap stays direct, so the least direct gap has nearly the same slope.", "The integral of the spin density's size, which is 0.68 μB per atom, changes by −0.61% when squeezed and by +0.64% when stretched, so d ln m/d ln V is 0.31.", "In this method a strain lowers the structure's energy, so it is mechanically unstable, and these results are for it with its symmetry kept."]}, "run_times": {"this_property": ["r²SCAN+U relaxation in a fixed cell, 7 runs (24 atoms, 144 k-points, spin-polarised): from 31 s (1 step) to 55 s (5 steps) on 16 vCPUs (AMD EPYC), summing to 5.4 min.", "r²SCAN+U single point with band energies, 3 runs (24 atoms, 144 k-points, bands at 42 k-points, spin-polarised): 20 to 27 s each on 16 vCPUs, summing to 71 s.", "Together these used 1.8 vCPU-hours."]}}